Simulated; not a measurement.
{"formula": "Ni2HfSn", "space_group": "Fm-3m", "property": "sound speeds, the Debye temperature, and rough estimates of the thermal conductivity", "method": {"name": "Christoffel's equation for sound, starting from the crystal as relaxed in r²SCAN+D4", "program": "dft", "run_in": "r²SCAN+D4", "by_quantity": ["Debye temperature, longitudinal speed of sound, transverse speed of sound: r²SCAN+D4, from the elastic constants"], "in_general": "The elastic constants, from strained cells in the ground state's own method, give the speeds and the Debye temperature. Cahill's model gives the conductivity of a glass, and Slack's formula a rough one for the crystal, with no scattering calculated and the anharmonicity guessed from Poisson's ratio. In our test on 51 measured crystals, with r²SCAN's elastic constants, Slack's was typically off by a factor of 2.6, either way. The ground state's own program gives the stresses. Our own scripts fit the elastic constants to them, and apply the published formulas."}, "values": {"longitudinal_sound_speed_of_a_polycrystal_in_km/s": 4.66, "shear_sound_speed_of_a_polycrystal_in_km/s": 2.25, "Debye_mean_of_the_sound_speeds_in_km/s": 2.49, "highest_sound_speed_in_any_direction_in_km/s": 5.01, "lowest_sound_speed_in_any_direction_in_km/s": 1.66, "acoustic_impedance_of_a_polycrystal_in_MRayl": 53.5, "Debye_temperature_from_the_elastic_constants_in_K": 300, "least_lattice_thermal_conductivity_at_300_K_by_Cahill's_model_in_W/(m_K)": 0.77, "lattice_thermal_conductivity_at_300_K_by_Slack's_formula_in_W/(m_K)": null}, "structure": {"cell": {"a": 6.213}, "sites": [["Ni", "8c", 0.25, 0.25, 0.25], ["Hf", "4a", 0, 0, 0], ["Sn", "4b", 0.5, 0.5, 0.5]], "relaxed_in": "r²SCAN+D4", "starting_structure": "a measured one from the Crystallography Open Database"}, "notes_on_the_results": {"notes": ["Sound, from the elastic constants by the DFT code's r²SCAN+D4: in a polycrystal 4.66 km/s lengthwise and 2.25 in shear, from a bulk modulus of 172 GPa, a shear modulus of 57.9 GPa and a density of 11.48 g/cm³. Its acoustic impedance is 53.5 MRayl.", "The three waves' speeds in km/s are 4.32, 2.75 and 2.75 along a. Over all directions they range from 1.66 to 5.01.", "Debye temperature: 300 K, from a mean speed of 2.49 km/s, which is over the single crystal's directions and weights the slowest waves most.", "Cahill's model gives 0.77 W/(m K) at 300 K for the conductivity that its lattice would have as a glass, which is roughly the least that it could have.", "In r²SCAN+D4 it is a metal, whose electrons carry and scatter heat, so Slack's estimate is left out.", "A scan of these strained cells with the program dftd4 found no sharp step in D4."]}, "run_times": {"this_calculation": ["r²SCAN+D4 relaxation in a fixed cell for the elastic constants, 3 runs (4 atoms, 17×17×17 k-mesh): from 15 s (1 step) to 90 s (3 steps) on 16 vCPUs, summing to 2.3 min.", "dftd4, D4 dispersion coefficients under strain (4 atoms): 1 s on 4 vCPUs (AMD EPYC).", "Together these used 37 vCPU-minutes."]}}